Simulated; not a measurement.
{"series": "surface segregation, as the dopant changes (its sublattice: anion sites; crystal: GaAs; face: (111)B-2×2; cover: none)", "what_changes": "the dopant", "about": "These values are gathered from the members' own records, and the series may have further members that aren't given here. A pair of members is compared in the methods that have both. The methods disagree on it if two put it in opposite orders, each by more than any stated margin, and it's otherwise too close to tell if one is within that margin. Signs are counted likewise. A percentage is null where the mean size is within the margin. Agreement between methods doesn't show that they're right.", "quantities": [{"quantity": "the segregation energy from a deep layer to the lowest site in the outermost layer of the atoms that it replaces, with any cover left in place, in eV", "methods_and_checks": ["Plane-wave PAW DFT on slabs in the DFT code, with no zero-point terms. The structures were relaxed with r²SCAN+rVV10, and any other method is a single point on those. This sort of step missed our check against measurements. Against 6 measured segregation enthalpies on Si(001) and Ge(001), r²SCAN+rVV10 was off by 0.29 eV on average (53% of their mean size), and too low in 4. On the same structures the error was 0.30 eV (53%) in HSE06-D3(BJ), 0.26 eV (47%) in rev-vdW-DF2, 0.28 eV (51%) in RPBE. Of 9 differences over 0.3 eV between those cases, r²SCAN+rVV10 had the right sign in 8, and was off by 0.39 eV (72%) on average. The references are all one laboratory's, from growth that may not have reached equilibrium, and no compound was checked. RPBE has no dispersion term, so can put a state that dispersion binds, as it does a large adsorbed molecule, far too high. The methods' agreement is therefore also counted without it. "], "members": [{"member": "Bi", "r²SCAN+rVV10": -1.23, "HSE06-D3(BJ)": -1.1, "rev-vdW-DF2": -1.16, "RPBE": -1.26, "ωB97M-V": -1.12}, {"member": "C", "r²SCAN+rVV10": 0.26, "HSE06-D3(BJ)": -0.11, "rev-vdW-DF2": 0.72, "RPBE": 0.74}, {"member": "N", "r²SCAN+rVV10": 0.54, "HSE06-D3(BJ)": 0.37, "rev-vdW-DF2": 0.72, "RPBE": 0.77, "ωB97M-V": 0.5}, {"member": "O", "note": "Its own record lists a doubt.", "r²SCAN+rVV10": 0.06, "HSE06-D3(BJ)": -0.24, "rev-vdW-DF2": 0.47, "RPBE": 0.58}, {"member": "P", "r²SCAN+rVV10": 0.28, "HSE06-D3(BJ)": 0.25, "rev-vdW-DF2": 0.33, "RPBE": 0.35, "ωB97M-V": 0.24}, {"member": "S", "note": "Its own record lists a doubt. On a finer k-mesh, r²SCAN+rVV10 gives 0.05 eV.", "r²SCAN+rVV10": -0.01, "HSE06-D3(BJ)": -0.2, "rev-vdW-DF2": 0.37, "RPBE": 0.39}, {"member": "Sb", "r²SCAN+rVV10": -0.64, "HSE06-D3(BJ)": -0.55, "rev-vdW-DF2": -0.62, "RPBE": -0.67, "ωB97M-V": -0.57}, {"member": "Se", "note": "Its own record lists a doubt. On a finer k-mesh, r²SCAN+rVV10 gives -0.07 eV.", "r²SCAN+rVV10": -0.12, "HSE06-D3(BJ)": -0.27, "rev-vdW-DF2": 0.2, "RPBE": 0.22}, {"member": "Si", "r²SCAN+rVV10": -0.38, "HSE06-D3(BJ)": -0.73, "rev-vdW-DF2": 0.03, "RPBE": 0.02}, {"member": "Te", "note": "Its own record lists a doubt. On a finer k-mesh, r²SCAN+rVV10 gives -0.48 eV.", "r²SCAN+rVV10": -0.5, "HSE06-D3(BJ)": -0.53, "rev-vdW-DF2": -0.2, "RPBE": -0.23}], "agreement": {"margin": 0.03, "all methods but RPBE": {"on_each_member's_sign": {"agree": 5, "disagree": 4, "too_close_to_tell": 1}, "on_each_pair's_order": {"agree": 36, "disagree": 6, "too_close_to_tell": 3}}, "all methods": {"on_each_member's_sign": {"agree": 5, "disagree": 4, "too_close_to_tell": 1}, "on_each_pair's_order": {"agree": 36, "disagree": 6, "too_close_to_tell": 3}}, "HSE06-D3(BJ) against r²SCAN+rVV10": {"on_each_member's_sign": {"agree": 7, "disagree": 2, "too_close_to_tell": 1}, "on_each_pair's_order": {"agree": 39, "disagree": 3, "too_close_to_tell": 3}, "mean_difference": -0.137, "mean_absolute_difference_as_percent_of_the_mean_size": 45.0, "mean_absolute_difference_in_changes_between_members_as_percent_of_their_mean_size": 34.2}, "rev-vdW-DF2 against r²SCAN+rVV10": {"on_each_member's_sign": {"agree": 7, "disagree": 1, "too_close_to_tell": 2}, "on_each_pair's_order": {"agree": 41, "disagree": 2, "too_close_to_tell": 2}, "mean_difference": 0.26, "mean_absolute_difference_as_percent_of_the_mean_size": 64.7, "mean_absolute_difference_in_changes_between_members_as_percent_of_their_mean_size": 31.9}, "ωB97M-V against r²SCAN+rVV10": {"on_each_member's_sign": {"agree": 4, "disagree": 0}, "on_each_pair's_order": {"agree": 6, "disagree": 0}, "mean_difference": 0.025, "mean_absolute_difference_as_percent_of_the_mean_size": 9.7, "mean_absolute_difference_in_changes_between_members_as_percent_of_their_mean_size": 9.0}, "RPBE against r²SCAN+rVV10": {"on_each_member's_sign": {"agree": 7, "disagree": 1, "too_close_to_tell": 2}, "on_each_pair's_order": {"agree": 41, "disagree": 2, "too_close_to_tell": 2}, "mean_difference": 0.265, "mean_absolute_difference_as_percent_of_the_mean_size": 68.9, "mean_absolute_difference_in_changes_between_members_as_percent_of_their_mean_size": 38.9}}}, {"quantity": "the segregation energy from a deep layer to the lowest site in the second outermost layer of the atoms that it replaces, with any cover left in place, in eV", "methods_and_checks": ["Plane-wave PAW DFT on slabs in the DFT code, with no zero-point terms. The structures were relaxed with r²SCAN+rVV10, and any other method is a single point on those. This sort of step missed our check against measurements. Against 6 measured segregation enthalpies on Si(001) and Ge(001), r²SCAN+rVV10 was off by 0.29 eV on average (53% of their mean size), and too low in 4. On the same structures the error was 0.30 eV (53%) in HSE06-D3(BJ), 0.26 eV (47%) in rev-vdW-DF2, 0.28 eV (51%) in RPBE. Of 9 differences over 0.3 eV between those cases, r²SCAN+rVV10 had the right sign in 8, and was off by 0.39 eV (72%) on average. The references are all one laboratory's, from growth that may not have reached equilibrium, and no compound was checked. RPBE has no dispersion term, so can put a state that dispersion binds, as it does a large adsorbed molecule, far too high. The methods' agreement is therefore also counted without it. "], "members": [{"member": "Bi", "r²SCAN+rVV10": -0.64, "HSE06-D3(BJ)": -0.62, "rev-vdW-DF2": -0.61, "RPBE": -0.58, "ωB97M-V": -0.63}, {"member": "C", "r²SCAN+rVV10": 0.11, "HSE06-D3(BJ)": 0.08, "rev-vdW-DF2": 0.11, "RPBE": 0.06}, {"member": "N", "r²SCAN+rVV10": -0.24, "HSE06-D3(BJ)": -0.27, "rev-vdW-DF2": -0.12, "RPBE": -0.29, "ωB97M-V": -0.17}, {"member": "O", "note": "Its own record lists a doubt.", "r²SCAN+rVV10": -0.79, "HSE06-D3(BJ)": -0.89, "rev-vdW-DF2": -0.71, "RPBE": -0.68}, {"member": "P", "r²SCAN+rVV10": 0.05, "HSE06-D3(BJ)": 0.04, "rev-vdW-DF2": 0.05, "RPBE": 0.05, "ωB97M-V": 0.05}, {"member": "S", "note": "Its own record lists a doubt. On a finer k-mesh, r²SCAN+rVV10 gives -0.54 eV.", "r²SCAN+rVV10": -0.59, "HSE06-D3(BJ)": -0.75, "rev-vdW-DF2": -0.23, "RPBE": -0.31}, {"member": "Sb", "r²SCAN+rVV10": -0.27, "HSE06-D3(BJ)": -0.24, "rev-vdW-DF2": -0.25, "RPBE": -0.22, "ωB97M-V": -0.25}, {"member": "Se", "note": "Its own record lists a doubt. On a finer k-mesh, r²SCAN+rVV10 gives -0.58 eV.", "r²SCAN+rVV10": -0.63, "HSE06-D3(BJ)": -0.77, "rev-vdW-DF2": -0.28, "RPBE": -0.33}, {"member": "Si", "r²SCAN+rVV10": -0.13, "HSE06-D3(BJ)": -0.16, "rev-vdW-DF2": -0.07, "RPBE": -0.1}, {"member": "Te", "note": "Its own record lists a doubt. On a finer k-mesh, r²SCAN+rVV10 gives -0.72 eV.", "r²SCAN+rVV10": -0.75, "HSE06-D3(BJ)": -0.83, "rev-vdW-DF2": -0.39, "RPBE": -0.43}], "agreement": {"margin": 0.03, "all methods but RPBE": {"on_each_member's_sign": {"agree": 10, "disagree": 0}, "on_each_pair's_order": {"agree": 38, "disagree": 3, "too_close_to_tell": 4}}, "all methods": {"on_each_member's_sign": {"agree": 10, "disagree": 0}, "on_each_pair's_order": {"agree": 36, "disagree": 4, "too_close_to_tell": 5}}, "HSE06-D3(BJ) against r²SCAN+rVV10": {"on_each_member's_sign": {"agree": 10, "disagree": 0}, "on_each_pair's_order": {"agree": 41, "disagree": 1, "too_close_to_tell": 3}, "mean_difference": -0.053, "mean_absolute_difference_as_percent_of_the_mean_size": 15.0, "mean_absolute_difference_in_changes_between_members_as_percent_of_their_mean_size": 19.3}, "rev-vdW-DF2 against r²SCAN+rVV10": {"on_each_member's_sign": {"agree": 10, "disagree": 0}, "on_each_pair's_order": {"agree": 40, "disagree": 1, "too_close_to_tell": 4}, "mean_difference": 0.138, "mean_absolute_difference_as_percent_of_the_mean_size": 32.9, "mean_absolute_difference_in_changes_between_members_as_percent_of_their_mean_size": 43.4}, "ωB97M-V against r²SCAN+rVV10": {"on_each_member's_sign": {"agree": 4, "disagree": 0}, "on_each_pair's_order": {"agree": 5, "disagree": 0, "too_close_to_tell": 1}, "mean_difference": 0.025, "mean_absolute_difference_as_percent_of_the_mean_size": 8.3, "mean_absolute_difference_in_changes_between_members_as_percent_of_their_mean_size": 10.5}, "RPBE against r²SCAN+rVV10": {"on_each_member's_sign": {"agree": 10, "disagree": 0}, "on_each_pair's_order": {"agree": 39, "disagree": 1, "too_close_to_tell": 5}, "mean_difference": 0.105, "mean_absolute_difference_as_percent_of_the_mean_size": 29.8, "mean_absolute_difference_in_changes_between_members_as_percent_of_their_mean_size": 41.9}}}]}